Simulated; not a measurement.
{"subject": "Diffusion of one In adatom on bare cubic TaN(100), distorted", "series": ["Adatoms on bare cubic TaN(100), distorted, in which the adatom changes", "In adatoms on bare faces of compounds and semiconductors, in which the substrate changes"], "substrate": "The cell has Ta₄₈N₄₈ and one adatom, in 12.41 × 12.41 Å at 90°, and is 20.4 Å high. The slab was cut from the bulk crystal, with 3 atomic layers. The lowest is held at the bulk's places. The best arrangements from annealing with the learned potential PET-MAD-S were at most 0.01 eV lower in DFT. Its lattice constants are r²SCAN+rVV10's. Real cubic TaN has vacancies. This perfect, thin slab distorts, which in r²SCAN+rVV10 lifts one top N in four and lowers the energy by about 0.17 eV for each top Ta. That pattern is this cell's, not a measured one, and another functional or an adsorbate can change it. The clean slab was relaxed in each semilocal method, also from one random shake, which found nothing lower by over 0.02 eV.", "method": {"rev-vdW-DF2": "Plane-wave PAW in the DFT code, with a cutoff of 510 eV (the middle of a smooth one), 3 × 3 k-points centred on Γ, Gaussian smearing of 0.15 eV extrapolated to zero, and a dipole correction. Sites and saddles were run without spin, unless a test of each found a lower magnetic state. Each site and saddle is converged to 0.03 eV/Å on DFT's own forces, and each saddle's DFT curvature along its path is negative or nearly zero, unless a doubt says otherwise. Forces had an SCF tolerance of 1e-6 eV an atom, which is looser than the default. Each energy had the default, and the program's search for lower electronic states. In a magnetic slab that search keeps the order of the slab's moments.", "r²SCAN+rVV10": "Converged in the same way in the same cell, with a cutoff of 510 eV. Its points began at rev-vdW-DF2's, and it had no search of its own for other sites or paths.", "RPBE": "Converged in the same way in the same cell, with a cutoff of 510 eV. Its points began at rev-vdW-DF2's, and it had no search of its own for other sites or paths.", "search": "The learned potential PET-MAD-S v1.6.0 and then PET-OMAD-S v1.0.0, corrected to this case's 155 rev-vdW-DF2 points, proposed the structures. From 21 unlike places it found 5 sites and traced 9 paths between sites. Exchange with the surface's atoms isn't covered. Every energy here is DFT's, but which sites a saddle joins, and the stability of each point in other directions, rest on that corrected potential.", "left_out": "The energies have no zero-point or thermal part, and no spin–orbit coupling. The cell is neutral, and the surface has no defects but those named."}, "known_errors": ["Against 87 measured barriers on flat faces, mostly of metals, r²SCAN+rVV10's median error is 26% (0.08 eV), more often too high than too low, which misses our mark of 20%. Between cases that share an adatom or a substrate and differ by over 0.1 eV, it has the right order in 169 of 186 pairs, with a mean error of 47% of the mean difference. The measurements have errors too, and those of different laboratories sometimes differ severalfold. Only 9 of them aren't on metals (Ge(001), Si(001), TiO2(110), graphene), and there the median error is 31% (0.09 eV), or 26% in PBEsol.", "Against 26 measured adsorption energies of metal atoms, nearly all on metals, r²SCAN+rVV10's median error is 26% (0.53 eV; always guessing the measured median gives 15%), and it binds too strongly in 21. That misses our mark of 10%.", "A harder search from other starts, begun on another potential, was made for 19 random cases of this sort (4 slower ones, on the less symmetric faces above all, had not ended, and may do worse). It changed 1 of 18 barriers by over 0.03 eV (+0.12 eV), and 3 more had a value in only one of the searches. Rearranged structures are only met by chance, and it met one over 0.1 eV below the usual search's lowest in 4 of those cases. In one its lowest site was 0.1 eV (3%) lower.", "Thicker or wider slabs of this sort weren't tried with an adatom."], "meanings": "An adsorption energy is from the clean slab and the free atom, and is negative where the atom binds. A barrier for hopping is the highest saddle on the lowest route that was found from the adatom's lowest site to a copy of it, less that site's energy. A structure counts as rearranged, and not as a site, if an atom of the slab has left its place, or if the adatom lies over 2 Å below where it would touch the slab from above (by covalent radii).", "doubts": ["Some of these results are doubtful; see the notes after them."], "energies_eV": {"barrier for hopping, in the easiest direction": {"rev-vdW-DF2": 0.276, "r²SCAN+rVV10": 0.345, "RPBE": 0.259}, "barrier for hopping, in any other direction": {"rev-vdW-DF2": 0.357, "r²SCAN+rVV10": 0.489, "RPBE": 0.347}, "adsorption energy": {"rev-vdW-DF2": -2.285, "r²SCAN+rVV10": -2.467, "RPBE": -1.633}}, "agreement_between_methods": ["The barrier for hopping spans 0.086 eV among these 3 methods, or 29% of their mean size.", "The adsorption energy spans 0.834 eV among these 3 methods, or 39% of their mean size.", "They agree on the sign of each energy that more than one of them gives."], "rates_per_second": {"about": "At 25, 100, 250 and 400 °C, for crossing one copy of that saddle from the site that its barrier counts from, by transition-state theory with no tunnelling or recrossing. Every method takes rev-vdW-DF2's prefactors, which treat the adatom alone, on a held slab, as a quantum harmonic oscillator. The prefactors haven't been checked against measurements, and an error of 0.1 eV in a barrier changes a rate 49-fold at 25 °C and 5.6-fold at 400 °C.", "hopping, in the easiest direction": {"prefactor": "1.2e12, 1.2e12, 1.2e12, 1.2e12 (from vibrations of 1.4, 1.5 and 3.3 THz at the site, and 2.1 and 2.8 THz across the saddle)", "rev-vdW-DF2": "2.6e7, 2.3e8, 2.6e9, 1.0e10", "r²SCAN+rVV10": "1.8e6, 2.6e7, 5.7e8, 3.1e9", "RPBE": "5.1e7, 3.8e8, 3.9e9, 1.4e10", "fastest_over_slowest": "28, 15, 6.7, 4.4"}, "hopping, in any other direction": {"prefactor": "1.3e12, 1.3e12, 1.3e12, 1.3e12 (from vibrations of 1.4, 1.5 and 3.3 THz at the site, and 1.9 and 2.8 THz across the saddle)", "rev-vdW-DF2": "1.2e6, 2.0e7, 4.8e8, 2.8e9", "r²SCAN+rVV10": "7.1e3, 3.3e5, 2.6e7, 2.9e8", "RPBE": "1.8e6, 2.7e7, 6.0e8, 3.3e9", "fastest_over_slowest": "2.5e2, 83, 23, 12"}}, "routes_in_rev-vdW-DF2": {"barrier for hopping, in the easiest direction": "On the corrected potential the route has 2 moves, of 3.1 and 3.1 Å, and advances by (0.0, 6.2) Å.", "barrier for hopping, in any other direction": "On the corrected potential the route has 6 moves, of 3.1, 3.3, 2.9, 3.1, 2.9 and 3.3 Å, and advances by (12.4, 0.0) Å."}, "sites_and_saddles_in_rev-vdW-DF2": {"lowest site": {"nearest_neighbours_A": "1 N at 2.39, 2 Ta at 3.25, 2 Ta at 3.29", "height_over_the_clean_slab's_outermost_atom_A": 1.9, "most_displaced_atom_of_the_slab": "N, by 0.20 Å", "adatom's_Bader_charge_e": 0.06, "adatom's_Hirshfeld_moment_muB": 0.0, "change_in_the_work_function_eV": 0.15, "atoms_around_the_adatom_A": "In 0.00 0.00 0.00; N -0.08 0.00 -2.39; Ta 1.54 -1.66 -2.33; Ta 1.54 1.66 -2.33; Ta -1.76 -1.50 -2.34; Ta -1.76 1.50 -2.34; N 2.99 0.00 -2.10; N -3.30 0.00 -1.99; N -0.11 -3.12 -2.25; N -0.11 3.12 -2.26"}, "saddle of the hop in the easiest direction": {"energy_over_the_lowest_site_eV": 0.276, "nearest_neighbours_A": "1 N at 2.83, 1 N at 2.90, 1 Ta at 3.01, 1 Ta at 3.02", "height_over_the_clean_slab's_outermost_atom_A": 2.04, "most_displaced_atom_of_the_slab": "N, by 0.17 Å", "adatom's_Bader_charge_e": 0.14, "adatom's_Hirshfeld_moment_muB": 0.0, "change_in_the_work_function_eV": 0.0, "adatom's_rough_share_of_the_motion_along_the_path": 0.95, "atoms_around_the_adatom_A": "In 0.00 0.00 0.00; N 0.02 1.50 -2.41; N 0.00 -1.63 -2.40; Ta -1.69 0.02 -2.49; Ta 1.70 -0.15 -2.49; N -3.17 1.50 -2.08; N 3.10 1.50 -2.21; N -3.08 -1.62 -2.20; N 3.18 -1.63 -2.07"}, "saddle of the hop in another direction": {"energy_over_the_lowest_site_eV": 0.357, "nearest_neighbours_A": "1 N at 2.59, 2 Ta at 3.06", "height_over_the_clean_slab's_outermost_atom_A": 2.09, "most_displaced_atom_of_the_slab": "Ta, by 0.13 Å", "adatom's_Bader_charge_e": 0.15, "adatom's_Hirshfeld_moment_muB": 0.0, "change_in_the_work_function_eV": 0.03, "adatom's_rough_share_of_the_motion_along_the_path": 0.97, "atoms_around_the_adatom_A": "In 0.00 0.00 0.00; N -1.13 0.00 -2.33; Ta 0.38 1.67 -2.54; Ta 0.38 -1.67 -2.54; N 1.98 0.00 -2.47; N -1.10 3.14 -2.08; N -1.10 -3.14 -2.08; Ta -2.58 1.64 -2.56; Ta -2.58 -1.64 -2.56"}, "other site 1": {"energy_over_the_lowest_site_eV": 0.227, "nearest_neighbours_A": "1 N at 2.40, 2 Ta at 3.31, 2 Ta at 3.35", "height_over_the_clean_slab's_outermost_atom_A": 2.03, "most_displaced_atom_of_the_slab": "N, by 0.37 Å", "adatom's_Bader_charge_e": 0.09, "adatom's_Hirshfeld_moment_muB": 0.0, "change_in_the_work_function_eV": 0.15, "atoms_around_the_adatom_A": "In 0.00 0.00 0.00; N 0.03 0.00 -2.40; Ta -1.44 -1.67 -2.47; Ta -1.44 1.67 -2.47; Ta 1.56 -1.62 -2.49; Ta 1.56 1.62 -2.49; N 0.08 3.13 -2.05; N 0.08 -3.13 -2.05; N -3.05 0.00 -2.40; N 3.14 0.00 -2.41"}, "other site 2": {"energy_over_the_lowest_site_eV": 0.228, "nearest_neighbours_A": "1 N at 2.40, 2 Ta at 3.31, 2 Ta at 3.35", "height_over_the_clean_slab's_outermost_atom_A": 2.03, "most_displaced_atom_of_the_slab": "N, by 0.25 Å", "adatom's_Bader_charge_e": 0.08, "adatom's_Hirshfeld_moment_muB": 0.0, "change_in_the_work_function_eV": 0.15, "atoms_around_the_adatom_A": "In 0.00 0.00 0.00; N -0.03 0.00 -2.40; Ta 1.44 -1.67 -2.47; Ta 1.44 1.67 -2.47; Ta -1.56 1.62 -2.49; Ta -1.56 -1.62 -2.49; N -0.09 -3.13 -2.06; N -0.08 3.13 -2.05; N 3.05 0.00 -2.40; N -3.15 0.00 -2.41"}}, "clean_surface": {"work_function_eV": {"rev-vdW-DF2": 3.69, "r²SCAN+rVV10": 3.33, "RPBE": 3.24}, "top_layer's_d_band_centre_from_the_Fermi_level_eV": {"rev-vdW-DF2": {"Ta": 0.46}}, "largest_Hirshfeld_moment_of_an_atom_muB": {"rev-vdW-DF2": 0.0, "r²SCAN+rVV10": 0.34, "RPBE": 0.0}}, "free_atom": {"moment_muB": {"rev-vdW-DF2": 1.0, "r²SCAN+rVV10": 1.0, "RPBE": 1.0}}, "notes_on_the_results": {"doubts": ["The clean slab is magnetic in r²SCAN+rVV10 (up to 0.34 μB on an atom), but not in rev-vdW-DF2 and RPBE. That magnetism may be an error of the functional, which its values then carry."]}, "run_times": ["r²SCAN+rVV10 relaxation of a clean slab (96 atoms): 7,028 s on 16 vCPUs (AMD EPYC).", "rev-vdW-DF2 relaxation of a clean slab, 2 runs (96 atoms): 578 to 790 s each on 16 vCPUs (AMD EPYC).", "search for sites and paths on the learned potential PET-MAD-S v1.6.0 (97 atoms): 439 s on 8 vCPUs (AMD EPYC).", "rev-vdW-DF2 single points that steer the search in the DFT code, 12 runs (97 atoms): 102 to 1,160 s each on 16 vCPUs (AMD EPYC, AMD EPYC 9755, Intel Xeon, Intel Xeon 6975P-C, Intel Xeon Platinum 8488C).", "search for sites and paths on the learned potential PET-OMAD-S v1.0.0, corrected to the DFT points so far, 5 runs (97 atoms): 231 to 808 s each on 8 vCPUs (AMD EPYC, Intel Xeon).", "search for sites and paths on the learned potential PET-OMAD-S v1.0.0, corrected to the DFT points so far, 2 runs (97 atoms): 345 to 653 s each on 16 vCPUs (AMD EPYC).", "rev-vdW-DF2 points that settle a minimum, and its search for lower states, in the DFT code, 4 runs (97 atoms): 1,041 to 2,749 s each on 16 vCPUs (AMD EPYC, Intel Xeon).", "rev-vdW-DF2 points that settle a saddle, and its search for lower states, in the DFT code, 12 runs (97 atoms): 603 to 5,278 s each on 16 vCPUs (AMD EPYC, Intel Xeon).", "rev-vdW-DF2 single point of a clean slab, with the search for lower states, in the DFT code (96 atoms): 542 s on 16 vCPUs (AMD EPYC).", "rev-vdW-DF2 states of a free atom in the DFT code (1 atoms): 142 s on 8 vCPUs (AMD EPYC).", "rev-vdW-DF2 single points for the adatom's vibrations in the DFT code, 3 runs (97 atoms): 603 to 661 s each on 16 vCPUs (Intel Xeon 6975P-C).", "r²SCAN+rVV10 single point of a clean slab, with the search for lower states, in the DFT code (96 atoms): 1,114 s on 32 vCPUs (AMD EPYC).", "r²SCAN+rVV10 states of a free atom in the DFT code (1 atoms): 201 s on 8 vCPUs (AMD EPYC).", "r²SCAN+rVV10 points that settle a minimum, and its search for lower states, in the DFT code, 3 runs (97 atoms): 1,954 to 3,733 s each on 32 vCPUs (AMD EPYC).", "r²SCAN+rVV10 points that settle a saddle, and its search for lower states, in the DFT code, 3 runs (97 atoms): 2,344 to 12,600 s each on 32 vCPUs (AMD EPYC, Intel Xeon).", "RPBE relaxation of a clean slab, 2 runs (96 atoms): 728 to 980 s each on 16 vCPUs (AMD EPYC).", "RPBE single point of a clean slab, with the search for lower states, in the DFT code (96 atoms): 894 s on 16 vCPUs (AMD EPYC).", "RPBE states of a free atom in the DFT code (1 atoms): 85 s on 8 vCPUs (Intel Xeon).", "RPBE points that settle a minimum, and its search for lower states, in the DFT code, 3 runs (97 atoms): 1,379 to 6,263 s each on 16 vCPUs (AMD EPYC, Intel Xeon).", "RPBE points that settle a saddle, and its search for lower states, in the DFT code, 3 runs (97 atoms): 2,995 to 5,390 s each on 16 vCPUs (AMD EPYC, Intel Xeon)."]}